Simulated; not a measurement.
{"formula": "Ca2MnWO6", "space_group": "P2_1/c", "property": "Raman spectrum", "method": {"name": "harmonic modes at Γ, from force constants by displacements in r²SCAN+U, and Raman tensors by perturbation theory in PBEsol, with Placzek's formula for a powder's areas at 532 nm and 300 K, off resonance", "program": "The DFT code, with our own scripts for the modes, their symmetries and their areas", "known_error": "In our tests on 11 magnets with a gap, ten of them with a U, half of 62 measured Raman lines were met within 1.2%, and nine in ten within 3.8%."}, "notes": ["Strongest means of largest area. Widths aren't calculated, and a narrow line may stand taller.", "At third order the DFT code takes a magnet only in a GGA without a U, whose gap is usually far too narrow, and the response may then be several times too large. So the lines' areas, the permittivity and any longitudinal frequency are unsettled, and nothing that rests on them counts as a value.", "Only a few kinds of bond are examined in naming a mode's motion, so it may also stretch others.", "Scattering by magnons is left out.", "The values leave out spin–orbit coupling.", "The remaining notes are on the crystal's structure and ground state.", "In our tests on oxides of divalent Mn or Ni, the gap in r²SCAN with a U was mostly too narrow, by up to 1.8 eV.", "r²SCAN+U can choose the wrong magnetic order, or give one to a crystal that really has none."], "caution": "Some of these results are doubtful; see the notes after them.", "structure": {"cell": {"a": 5.446, "b": 5.668, "c": 9.487, "beta": 124.69}, "sites": [["Ca", "4e", 0.2319, 0.0572, 0.7468], ["Mn", "2a", 0, 0, 0], ["W", "2d", 0.5, 0, 0.5], ["O", "4e", 0.1656, 0.1862, 0.4521], ["O", "4e", 0.2611, 0.7186, 0.4415], ["O", "4e", 0.3673, 0.0386, 0.2651]], "relaxed_in": "r²SCAN+U (U = 1.7 eV on Mn and 3 eV on W)", "starting_structure": "a calculated one from the Materials Project"}, "values": {"lines_allowed_by_symmetry": 24, "strongest_line_cm-1": null, "strongest_line_percent_of_area": null, "strongest_line_efficiency_1e-9_per_cm_per_sr": null, "total_efficiency_1e-9_per_cm_per_sr": null, "lines": [{"frequency_cm-1": 149, "symmetry": "Ag", "area_percent_of_strongest": null, "kinetic_energy_and_motion": "O 75%, Ca 25%; turns WO₆ groups"}, {"frequency_cm-1": 159, "symmetry": "Bg", "area_percent_of_strongest": null, "kinetic_energy_and_motion": "O 53%, Ca 47%"}, {"frequency_cm-1": 161, "symmetry": "Ag", "area_percent_of_strongest": null, "kinetic_energy_and_motion": "Ca 68%, O 32%"}, {"frequency_cm-1": 186, "symmetry": "Ag", "area_percent_of_strongest": null, "kinetic_energy_and_motion": "Ca 93%"}, {"frequency_cm-1": 199, "symmetry": "Bg", "area_percent_of_strongest": null, "kinetic_energy_and_motion": "Ca 56%, O 44%"}, {"frequency_cm-1": 218, "symmetry": "Bg", "area_percent_of_strongest": null, "kinetic_energy_and_motion": "O 83%, Ca 17%; turns WO₆ groups"}, {"frequency_cm-1": 218, "symmetry": "Bg", "area_percent_of_strongest": null, "kinetic_energy_and_motion": "Ca 63%, O 37%"}, {"frequency_cm-1": 258, "symmetry": "Bg", "area_percent_of_strongest": null, "kinetic_energy_and_motion": "Ca 74%, O 26%"}, {"frequency_cm-1": 258, "symmetry": "Ag", "area_percent_of_strongest": null, "kinetic_energy_and_motion": "O 76%, Ca 24%; turns WO₆ groups"}, {"frequency_cm-1": 260, "symmetry": "Ag", "area_percent_of_strongest": null, "kinetic_energy_and_motion": "Ca 74%, O 26%"}, {"frequency_cm-1": 293, "symmetry": "Bg", "area_percent_of_strongest": null, "kinetic_energy_and_motion": "O 65%, Ca 35%; turns WO₆ groups"}, {"frequency_cm-1": 316, "symmetry": "Ag", "area_percent_of_strongest": null, "kinetic_energy_and_motion": "O 86%; turns WO₆ groups"}, {"frequency_cm-1": 408, "symmetry": "Ag", "area_percent_of_strongest": null, "kinetic_energy_and_motion": "O 98%; bends WO₆ groups"}, {"frequency_cm-1": 427, "symmetry": "Bg", "area_percent_of_strongest": null, "kinetic_energy_and_motion": "O 97%; bends WO₆ groups"}, {"frequency_cm-1": 451, "symmetry": "Ag", "area_percent_of_strongest": null, "kinetic_energy_and_motion": "O 100%; bends WO₆ groups"}, {"frequency_cm-1": 464, "symmetry": "Ag", "area_percent_of_strongest": null, "kinetic_energy_and_motion": "O 100%; bends WO₆ groups"}, {"frequency_cm-1": 467, "symmetry": "Bg", "area_percent_of_strongest": null, "kinetic_energy_and_motion": "O 98%; bends WO₆ groups"}, {"frequency_cm-1": 481, "symmetry": "Bg", "area_percent_of_strongest": null, "kinetic_energy_and_motion": "O 100%; bends WO₆ groups"}, {"frequency_cm-1": 570, "symmetry": "Ag", "area_percent_of_strongest": null, "kinetic_energy_and_motion": "O 100%; stretches W–O antisymmetrically"}, {"frequency_cm-1": 581, "symmetry": "Ag", "area_percent_of_strongest": null, "kinetic_energy_and_motion": "O 100%; stretches W–O antisymmetrically"}, {"frequency_cm-1": 585, "symmetry": "Bg", "area_percent_of_strongest": null, "kinetic_energy_and_motion": "O 100%; stretches W–O antisymmetrically"}, {"frequency_cm-1": 698, "symmetry": "Bg", "area_percent_of_strongest": null, "kinetic_energy_and_motion": "O 98%; stretches W–O antisymmetrically"}, {"frequency_cm-1": 793, "symmetry": "Bg", "area_percent_of_strongest": null, "kinetic_energy_and_motion": "O 100%; stretches W–O symmetrically"}, {"frequency_cm-1": 799, "symmetry": "Ag", "area_percent_of_strongest": null, "kinetic_energy_and_motion": "O 100%; stretches W–O symmetrically"}], "optical_modes_by_where_symmetry_allows_them": {"Raman": "12Ag + 12Bg", "infrared": "17Au + 16Bu"}, "mean_electronic_permittivity_in_PBEsol": null}, "ground_state": {"method": "r²SCAN+U", "program": "dft", "energy_above_hull_meV_per_atom": 0, "magnetic_order": "antiferromagnetic"}, "notes_on_the_results": {"notes": ["By the unsettled areas, the line of largest area, at 799 cm⁻¹ and of symmetry Ag, has an efficiency of 26492 × 10⁻⁹ per cm and steradian, and 74% of the area of all the lines. Together, they have 35714 × 10⁻⁹ per cm and steradian.", "In the vibration at 799 cm⁻¹, with the largest move of an atom taken as 0.1 Å, the first-order changes of length include +0.09 to +0.10 Å for W–O (1.92 to 1.93 Å long), −0.09 to −0.08 Å for Mn–O (2.16 to 2.18 Å long, and changing most at 2.16) and −0.05 to 0.00 Å for Ca–O (2.31 to 2.71 Å long, and changing most at 2.35).", "For the three strongest lines by the unsettled areas, the sites with at least 15% of the kinetic energy are: O1 (35%), O3 (34%) and O2 (31%) in the Ag line at 799 cm⁻¹; O1 (40%), O2 (23%) and O3 (23%) in the Ag line at 316 cm⁻¹; O3 (39%), O2 (24%) and Ca (24%) in the Ag line at 258 cm⁻¹. An element's sites are numbered in the structure's order.", "With a least direct gap of only 1.03 eV in PBEsol, the Raman strengths are rough, and in our test a gap of 1.2 eV gave ZnO the wrong strongest line. They grow fast as a gap narrows, so any error in the gap shows in them, and a laser of 2.33 eV that is near the real gap, or above it, gives other strengths, by resonance.", "A separate calculation of its harmonic spectrum, by frozen waves, found no imaginary mode at its own wavevectors.", "The remaining notes are on the crystal's structure and ground state.", "Learned potentials relaxed some other structures of this formula and put them higher, and DFT didn't calculate them, so one may still be lower."]}, "run_times": {"this_property": ["r²SCAN+U finite-difference Γ-point phonons with their ground state (40 atoms, 32 k-points, spin-polarised): 65 min on 16 vCPUs (AMD EPYC).", "PBEsol single point, 2 runs (40 atoms, spin-polarised): 15 s (24 k-points) and 30 s (80 k-points) on 16 vCPUs (AMD EPYC).", "PBEsol DFPT Raman tensors and χ⁽²⁾ with their ground state (40 atoms, 36 k-points, 288-point k-mesh for the field's response in a reduced basis, spin-polarised): 3.2 h on 32 vCPUs (Intel Xeon).", "PBEsol single point with band energies, 2 runs (40 atoms, 80 k-points, spin-polarised): 38 s (bands at 32 k-points) and 1.8 min (bands at 61 k-points) on 16 vCPUs.", "Together these used 121 vCPU-hours."]}}